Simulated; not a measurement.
{"formula": "RbTl3Cr2Cl9", "space_group": "P-3m1", "property": "relaxed structure and formation energy", "method": {"name": "r²SCAN+U+rVV10 (U = 1 eV on Cr)", "program": "our DFT code", "known_error": "On oxides and halides with a U in our tests, it missed measured formation enthalpies by 0.03 eV per atom and volumes by 2% on average. Its competing phases and elements may have used any of our builds. Put on one zero, their energies agreed within 0.13 meV per atom in nine of ten, but about one magnetic run in fifty ended in another state."}, "notes": ["A learned potential took the relaxation's first steps, and DFT finished it. No distortion of lower symmetry was looked for, except any that an order of spins or orbitals brings, so the crystal may be unstable against one.", "The values with spin–orbit coupling rest on a further run, with no atom moved and the spins started along c. All the others leave it out. In our tests on six compounds, our DFT code and VASP differed by 0.01 eV per atom on average in the coupling's effect on the formation energy.", "The hull is built from a list of measured and predicted phases of these elements, in the same method. Most of those were relaxed by a learned potential and then loosely by DFT, which in a few left the potential's cell as it was.", "The energies of the metals with a U, and of O₂, F₂ and Cl₂, each have a shift that is fitted to measured formation enthalpies.", "A label such as Tl1 counts that element's sites, in the structure's order.", "The formation energy is relative to bcc Rb, hcp Tl, Cr's fitted energy and Cl₂'s fitted energy.", "Our list of phases has no other structure of this formula, so none was compared.", "In our tests on five chlorides and bromides, the gap in r²SCAN with a U was up to 1.5 eV too narrow.", "r²SCAN+U+rVV10 can choose the wrong magnetic order, or give one to a crystal that really has none."], "caution": "Some of these results are doubtful; see the notes after them.", "structure": {"cell": {"a": 6.937, "c": 10.396}, "sites": [["Rb", "1a", 0, 0, 0], ["Tl", "1b", 0, 0, 0.5], ["Tl", "2d", "1/3", "2/3", 0.2533], ["Cr", "2d", "1/3", "2/3", 0.6449], ["Cl", "3f", 0.5, 0, 0.5], ["Cl", "6i", 0.1694, 0.8306, 0.766]], "relaxed_in": "r²SCAN+U+rVV10 (U = 1 eV on Cr)", "before_relaxation": {"source": "a calculated one from the Alexandria database", "space_group": "P-3m1", "cell": {"a": 7.074, "c": 10.495}, "sites": [["Rb", "1a", 0, 0, 0], ["Tl", "1b", 0, 0, 0.5], ["Tl", "2d", "1/3", "2/3", 0.2564], ["Cr", "2d", "1/3", "2/3", 0.6457], ["Cl", "3f", 0.5, 0, 0.5], ["Cl", "6i", 0.1723, 0.8277, 0.7655]]}}, "values": {"formation_energy_eV_per_atom": -1.382, "energy_above_hull_meV_per_atom": 65, "band_gap_eV": 0.29, "gap_is_direct": true, "least_direct_gap_eV": 0.29, "density_g_per_cm3": 4.3, "volume_Å3_per_atom": 28.88, "magnetic_order": "ferromagnetic", "kind_of_order_is_decided_in_this_method": false, "net_moment_μB_per_formula_unit": 7.0, "formation_energy_with_spin_orbit_eV_per_atom": -1.344, "band_gap_with_spin_orbit_eV": 0.29, "dimensions_of_bonding": 3, "is_polar": false, "nearest_neighbours_Å": {"Cr–Cl": 2.34, "Rb–Cl": 3.17, "Tl–Cl": 3.25}, "neighbours": {"Rb": "6 Cl at 3.17 Å", "Tl1": "12 Cl (6 at 3.43 and 6 at 3.47 Å) [TlCl₁₂ cuboctahedron]", "Tl2": "9 Cl (3 at 3.25 and 6 at 3.47 Å)", "Cr": "6 Cl (3 at 2.34 and 3 at 2.51 Å) [CrCl₆ octahedron, angles 88 to 94°]", "Cl1": "2 Cr at 2.51 Å (180° apart) and 4 Tl (2 at 3.25 and 2 at 3.47 Å)", "Cl2": "1 Cr at 2.34 Å, 1 Rb at 3.17 Å and 3 Tl (1 at 3.43 and 2 at 3.47 Å)"}, "lowest_mixture_of_other_formulas": [{"formula": "Tl4CrCl6", "space_group": "Cccm", "share_of_atoms": 0.367, "formation_energy_eV_per_atom": -1.22, "structure_is_by_analogy": true}, {"formula": "Tl3Cr2Cl9", "space_group": "P6_3/mmc", "share_of_atoms": 0.311, "formation_energy_eV_per_atom": -1.353, "structure_is_from": "Alexandria"}, {"formula": "RbCrCl3", "space_group": "C2/c", "share_of_atoms": 0.167, "formation_energy_eV_per_atom": -1.752, "structure_is_from": "the Materials Project"}, {"formula": "Rb3Cr2Cl9", "space_group": "P6_3/mmc", "share_of_atoms": 0.156, "formation_energy_eV_per_atom": -1.846, "structure_is_by_analogy": true}], "energy_above_that_mixture_meV_per_atom": 65}, "notes_on_the_results": {"notes": ["Through its 12 Cl, Tl1 shares faces with 6 Tl and 6 Cr, and corners with 6 Tl. Through its 9 Cl, Tl2 shares faces with 3 Tl and 4 Cr, and corners with 9 Tl. Through its 6 Cl, Cr shares faces with 7 Tl, and corners with 3 Cr (Cr–Cl–Cr 180°). That count leaves out Rb.", "The magnetic order is undecided, since the lowest states are too close to rank with confidence.", "In its magnetic order, a distortion strains the crystal by up to 1.1% and shifts atoms by up to 0.06 Å, which is averaged out in the structure that is given. Before that averaging, Cr has 6 Cl at 2.31 to 2.54 Å.", "Occupations of the d shells' natural orbitals, out of 1 for each spin, with U = 1 eV on Cr: Cr, majority 0.99 × 3, 0.67, 0.33 and minority 0.20, 0.16, 0.07, 0.06 × 2.", "The electrons with a U may settle in several states, and this is the lowest that a search found in this cell.", "The band gap is direct, at L. Both edges of the gap belong to the majority spin.", "Spin–orbit coupling changes the gap by at most a third, and on average narrows the direct gaps by under a third of the least one, so the bands are taken not to be inverted by it."]}, "run_times": {"relaxation_and_ground_state": ["The learned potential PET-OMat, first guess at the structure, which DFT may not use (15 atoms): 8 s on 4 vCPUs (Intel Xeon).", "Our DFT code, r²SCAN+U+rVV10 single point (15 atoms, 36 k-points, spin-polarised): 77 s on 4 vCPUs (Intel Xeon).", "Our DFT code, r²SCAN+U+rVV10 single point, 2 runs (30 atoms, 24 k-points, spin-polarised, light settings): 37 to 56 s each on 16 vCPUs (Intel Xeon).", "Our DFT code, r²SCAN+U+rVV10 search for the lowest filling of the orbitals, 3 runs (15 atoms, 9 k-points, spin-polarised, light settings): 46 s to 6.5 min each on 4 vCPUs (Intel Xeon), summing to 8.2 min.", "Our DFT code, r²SCAN+U+rVV10 single point, 9 runs (15 atoms, spin-polarised): from 26 s (18 k-points, light settings) to 1.8 min (36 k-points) on 4 vCPUs (Intel Xeon), summing to 10 min.", "Our DFT code, r²SCAN+U+rVV10 single point, 14 runs (spin-polarised): from 6 s (15 atoms, 72 k-points, light settings) to 1.9 min (60 atoms, 12 k-points, light settings) on 16 vCPUs, summing to 5.6 min.", "Our DFT code, r²SCAN+U+rVV10 relaxation, 6 runs (spin-polarised): from 21 s (15 atoms, 96 k-points, 7 steps) to 1.8 min (30 atoms, 24 k-points, 8 steps) on 16 vCPUs, summing to 5.3 min.", "Our DFT code, r²SCAN+U+rVV10 single point with band energies, 4 runs (15 atoms, spin-polarised): from 19 s (30 k-points, bands at 14 k-points) to 36 s (96 k-points, bands at 46 k-points) on 16 vCPUs (Intel Xeon), summing to 1.9 min.", "Our DFT code, r²SCAN+U+rVV10+SOC single point with band energies, 2 runs (15 atoms, 30 k-points): 51 s (bands at 14 k-points) and 58 s (with a search for the band edges over many further k-points) on 16 vCPUs (Intel Xeon).", "Together these used 5.6 vCPU-hours."]}}